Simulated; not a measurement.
{"formula": "V6FeSi", "space_group": "Pm-3", "property": "optical response and colour of a metal", "method": {"name": "r²SCAN", "program": "dft", "known_error": "In our tests on 21 metals, its reflectance near 633 nm missed the measured one by 4 percentage points in the median, but by 19 to 28 in copper, TiN and AuAl₂, and in an earlier test by 38 in VN."}, "notes": ["The spectrum is that of independent particles, without local fields or spin–orbit coupling. The free electrons' damping isn't calculated, but taken as 0.1 eV. The transitions between bands are smeared by 0.1 eV, and their lifetimes, which would smooth peaks and dips, are left out.", "A reflectance is a flat surface's at normal incidence, and the colour is that of its mirror reflection in daylight. They and ε are means over polarisations. The film is free-standing and has that mean ε, and the sunlight is AM1.5G. The sphere is far smaller than the wavelength, and a value for a range is a mean over photon energy.", "These are the figures of the magnetic order that is given, and can change much with that order. The plasma energy and colour can be far off if the moments are false.", "The lowest plasmon is taken as the first energy at which ε₁ rises through zero with an ε₂ under 2, or under 5 if that zero is sharp. The strongest peak of energy loss can lie far higher. Over 8 eV ε₁ often grazes zero, so the plasmon can be many eV wide, and another zero could have counted. Its energy hasn't been tested against measurement.", "The remaining notes are on the crystal's structure and ground state.", "r²SCAN puts the magnetic metals Cr, Fe and Co too low in energy beside many of their compounds, so one that has been made can seem unstable, most of all where that element is among its competing phases.", "r²SCAN can give a metal moments that are too large, or that the real one lacks, and can choose the wrong order."], "structure": {"cell": {"a": 4.655}, "sites": [["V", "6f", 0.2461, 0, 0.5], ["Fe", "1a", 0, 0, 0], ["Si", "1b", 0.5, 0.5, 0.5]], "relaxed_in": "r²SCAN", "starting_structure": "a guess, made by putting other elements into a known structure and scaling its cell"}, "values": {"unscreened_plasma_energy_of_free_electrons_eV": 2.71, "lowest_plasmon_eV": 20.12, "interband_onset_eV": null, "reflectance_percent": {"450 nm": 61, "550 nm": 63, "633 nm": 64, "650 nm": 65}, "permittivity_at_633_nm": {"ε1": -6.1, "ε2": 32}, "interband_ε2": {"0.5 eV": 114, "0.75 eV": 79, "1 eV": 68, "1.25 eV": 57, "1.5 eV": 49, "2 eV": 31, "3 eV": 19, "5 eV": 11}, "plasmonic_quality_−ε1/ε2_at_633_nm": 0.19, "colour_CIELAB": {"L*": 84, "a*": 0, "b*": 2, "C*": 2}, "sunlight_absorbed_by_an_opaque_piece_percent": 33, "daylight_through_a_10_nm_film_percent": 14, "absorption_of_a_small_sphere_in_water_um2_per_um3": {"400 to 700 nm": 11, "700 to 1350 nm": 2.8}, "mean_interband_ε2_from_800_to_2500_nm": 69}, "ground_state": {"method": "r²SCAN", "program": "dft", "energy_above_hull_meV_per_atom": 17, "magnetic_order": "antiferromagnetic"}, "notes_on_the_results": {"notes": ["The mean ε₁ first rises through zero at 0.63 eV, but with an ε₂ of 90 that is too damped to count as a plasmon. The lowest zero that is sharp, or has little loss, is the plasmon at 20.12 eV.", "The mean ε₂ of the transitions between bands is already over 1 at 0.3 eV, the lowest energy that is looked at, so no onset is given. A clear window, in which it stays under 1 just above the plasmon, is looked for only where the plasmon lies under 5 eV.", "The absorption of a small sphere of it in water has no strong, clear peak between 0.5 and 5 eV, but rises to 43 μm² per μm³ by 5 eV. The sphere's plasmon needs ε₁ near −3.5 and a small ε₂."]}, "run_times": {"this_property": ["r²SCAN single point with independent-particle optics (16 atoms, 432 k-points, 234 bands, k·p interpolation between the k-points, spin-polarised): 70 s on 16 vCPUs (AMD EPYC)."]}}